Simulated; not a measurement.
{"formula": "ZnPuO4", "space_group": "Pnc2", "property": "magnetic ground state among collinear orders", "method": {"name": "r²SCAN", "program": "dft", "known_error": "On compounds of Ce, Yb and the actinides in our tests, it told rightly whether a magnet has a net moment or is an antiferromagnet in 29 of 41, and gave moments to 30 of 43 that have no magnetic order."}, "notes": ["The moments are spins alone, and a site's is that within a sphere whose radius is about 0.4 of its atom's shortest bond.", "A label such as O1 counts that element's sites, in the structure's order.", "The values with spin–orbit coupling rest on a further run, with no atom moved and the spins started along c. All the others leave it out. A small change in an actinide's spin doesn't show that the coupling matters little.", "A partly filled 5f shell has several states in r²SCAN, and a calculation can end in one that is up to 0.1 eV per atom above the lowest, with another gap and another ranking of the magnetic orders.", "The moments on plutonium are the spins alone, without the orbital moment, which opposes the spin and is usually as large or larger. The real moments on plutonium, and their order, may be quite different, or they may vanish.", "r²SCAN puts the filled 5f levels of plutonium too high and the empty ones too low, so the real gap may be much wider than r²SCAN's, as it was by 1.5 to 2 eV in our tests of three dioxides."], "caution": "Some of these results are doubtful; see the notes after them.", "values": {"magnetic_order": "ferromagnetic", "kind_of_order_is_decided_in_this_method": false, "net_moment_μB_per_formula_unit": 2.0, "magnetisation_T": 0.3, "site_moments_μB": {"Pu": 1.88, "O1": -0.11, "O2": -0.09}, "with_spin_orbit": {"sizes_of_spin_moments_μB": {"Pu": 1.71}, "net_spin_moment_μB_per_formula_unit": 1.87}, "without_it_on_the_same_k_points": {"sizes_of_spin_moments_μB": {"Pu": 1.88}, "net_spin_moment_μB_per_formula_unit": 2.0}, "list_of_orders": [{"order": "parallel spins", "energy_meV_per_magnetic_atom": 0}, {"order": "spins opposed in none of the Pu–Pu pairs at 3.95 Å, all at 5.00 Å and none at 6.14 Å", "energy_meV_per_magnetic_atom": 0.8}, {"order": "spins opposed in 1/4 of the Pu–Pu pairs at 3.95 Å, none at 5.00 Å and half at 6.14 Å", "energy_meV_per_magnetic_atom": 8.6}, {"order": "spins opposed in half of the Pu–Pu pairs at 3.95 Å, none at 5.00 Å and none at 6.14 Å", "energy_meV_per_magnetic_atom": 16.5}, {"order": "spins opposed in all of the Pu–Pu pairs at 3.95 Å, none at 5.00 Å and none at 6.14 Å", "energy_meV_per_magnetic_atom": 33}]}, "structure": {"cell": {"a": 4.997, "b": 4.981, "c": 6.144}, "sites": [["Zn", "2a", 0, 0, 0], ["Pu", "2b", 0.5, 0, 0.3355], ["O", "4c", 0.2069, 0.2294, 0.319], ["O", "4c", 0.3101, 0.7227, 0.5725]], "relaxed_in": "r²SCAN", "starting_structure": "a calculated one from the Alexandria database"}, "ground_state": {"method": "r²SCAN", "program": "dft", "energy_above_hull_meV_per_atom": 64}, "notes_on_the_results": {"notes": ["By their coarse meshes of k-points, the list's energies can be several meV off.", "The magnetic order is undecided, since the lowest states are too close to rank with confidence. One of them has opposed spins and no net moment, and the values are for another.", "This is the lowest state found from 12 collinear starts. The list's distances and energies, per Pu, are from rougher runs with fewer k-points, on the structure relaxed from parallel spins. With the full k-points, and relaxed only where that promised a gain, the best other state lies 0.8 meV per Pu higher. The gap depends on the order: in r²SCAN and on the same k-points, another state, with opposed spins and no net moment, has a gap that is 0.10 eV wider. The list leaves out further states, from +16.8 up."]}}